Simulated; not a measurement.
{"formula": "BaCa2ZnSe4", "space_group": "Cmcm", "property": "phonon spectrum", "method": {"name": "harmonic phonons by finite displacements in r²SCAN+rVV10", "program": "Our DFT code for the forces and phonopy 4.13 for the interpolation, with our own scripts for the force constants and sums", "known_error": "In our tests of r²SCAN, 11 of 136 crystals with a measured structure had an imaginary mode, and in 7 crystals whose lowest mode was at 20i to 73i cm⁻¹, VASP's lay within 9 cm⁻¹ of it."}, "notes": ["The force constants are from frozen waves at 6 distinct wavevectors, on a superlattice that is at least 8 Å across. One 10.5 Å across wasn't run, since it might have passed our limits on one calculation's memory, time or number of runs.", "The LO–TO splitting is from Born charges and ε∞ found by perturbation theory in our DFT code with r²SCAN.", "The optical frequencies at Γ are without the shift of the longitudinal modes.", "The zone's boundary is listed only where a wave doubles the cell.", "The dispersion's lines are in the reciprocal axes of the conventional cell, and run from Γ up to the wave that doubles the primitive cell. A point with * is interpolated, which is least sure for the lowest branches, and can make a real mode imaginary. At ζ = 0 the longitudinal modes have their shift for that direction. On a superlattice under 10 Å across, a low mode with * can be off by half or more, as one was in our test of HfVGe.", "A negative frequency is an imaginary one.", "Wavevectors q are in the reciprocal axes of the conventional cell. After ≡ comes the shortest equivalent one.", "The remaining notes are on the crystal's structure and ground state.", "The gap in r²SCAN+rVV10 is typically 20 to 30% too narrow, by our tests."], "caution": "Some of these results are doubtful; see the notes after them.", "values": {"has_imaginary_modes": true, "most_imaginary_frequency_cm-1": -28, "most_imaginary_at": "Γ", "highest_frequency_cm-1": 264, "optical_frequencies_at_gamma_cm-1": [-28, 46, 50, 53, 55, 59, 70, 83, 87, 87, 89, 91, 93, 96, 103, 105, 107, 109, 110, 116, 120, 122, 132, 139, 145, 153, 167, 167, 170, 172, 173, 178, 182, 191, 193, 193, 196, 202, 210, 224, 225, 229, 236, 238, 256], "highest_longitudinal_frequency_at_gamma_cm-1": 264, "frequencies_at_zone_boundary_cm-1": {"q = (1, 0, 0) ≡ (0, 1, 0)": [-17, 31, 41, 56, 56, 56, 62, 64, 67, 67, 68, 68, 83, 87, 87, 87, 90, 97, 102, 106, 107, 111, 111, 118, 132, 137, 140, 149, 159, 164, 164, 167, 173, 173, 178, 183, 183, 195, 195, 201, 206, 210, 225, 234, 241, 244, 246, 258], "q = (1/2, 1/2, 0)": [-6, 41, 47, 61, 67, 70, 80, 82, 85, 89, 96, 96, 102, 107, 108, 110, 111, 114, 115, 118, 120, 121, 125, 129, 133, 137, 144, 149, 156, 159, 164, 166, 180, 180, 181, 182, 192, 193, 200, 202, 204, 210, 212, 221, 224, 229, 229, 236], "q = (1, 0, 1/2) ≡ (0, 1, 1/2)": [12, 12, 52, 52, 59, 59, 65, 65, 65, 65, 73, 73, 76, 76, 89, 89, 98, 98, 100, 100, 113, 113, 116, 116, 123, 123, 149, 149, 164, 164, 164, 164, 173, 173, 180, 180, 190, 190, 195, 195, 210, 210, 233, 233, 242, 242, 250, 250], "q = (0, 0, 1/2)": [14, 14, 27, 27, 43, 43, 46, 46, 73, 73, 84, 84, 87, 87, 91, 91, 99, 99, 105, 105, 114, 114, 115, 115, 129, 129, 143, 143, 165, 165, 167, 167, 172, 172, 178, 178, 193, 193, 196, 196, 214, 214, 229, 229, 236, 236, 257, 257], "q = (1/2, 1/2, 1/2)": [24, 24, 57, 57, 69, 69, 84, 84, 89, 89, 91, 91, 106, 106, 111, 111, 113, 113, 114, 114, 119, 119, 128, 128, 136, 136, 145, 145, 160, 160, 166, 166, 172, 172, 188, 188, 191, 191, 202, 202, 208, 208, 220, 220, 221, 221, 234, 234]}, "dispersion_cm-1": {"(ζ, 0, 0)": {"ζ = 0": [-28, 0, 0, 0, 46, 50, 53, 55, 59, 70, 84, 87, 87, 89, 91, 93, 96, 103, 105, 107, 109, 110, 120, 122, 122, 132, 139, 145, 153, 167, 167, 170, 173, 178, 180, 182, 191, 193, 196, 202, 210, 224, 225, 229, 236, 238, 250, 256], "ζ = 1/2*": [-5, 41, 46, 61, 70, 71, 79, 81, 83, 86, 98, 99, 102, 105, 107, 110, 111, 112, 117, 118, 119, 123, 125, 127, 134, 137, 143, 148, 157, 159, 165, 166, 178, 181, 182, 183, 190, 194, 201, 203, 203, 210, 213, 223, 224, 227, 228, 237], "ζ = 1": [-17, 31, 41, 56, 56, 56, 62, 64, 67, 67, 68, 68, 83, 87, 87, 87, 90, 97, 102, 106, 107, 111, 111, 118, 132, 137, 140, 149, 159, 164, 164, 167, 173, 173, 178, 183, 183, 195, 195, 201, 206, 210, 225, 234, 241, 244, 246, 258]}, "(0, ζ, 0)": {"ζ = 0": [-28, 0, 0, 0, 46, 50, 55, 56, 59, 70, 83, 87, 87, 89, 91, 94, 96, 103, 105, 107, 110, 114, 116, 120, 122, 132, 139, 151, 153, 167, 167, 172, 173, 176, 179, 182, 191, 193, 193, 196, 202, 224, 225, 229, 236, 238, 247, 264], "ζ = 1/2*": [-13, 20, 34, 41, 44, 48, 52, 58, 63, 71, 73, 81, 86, 87, 89, 90, 96, 101, 105, 105, 110, 113, 113, 117, 129, 136, 140, 149, 156, 165, 165, 171, 172, 173, 179, 181, 188, 194, 195, 198, 205, 213, 227, 237, 240, 241, 243, 261], "ζ = 1": [-17, 31, 41, 56, 56, 56, 62, 64, 67, 67, 68, 68, 83, 87, 87, 87, 90, 97, 102, 106, 107, 111, 111, 118, 132, 137, 140, 149, 159, 164, 164, 167, 173, 173, 178, 183, 183, 195, 195, 201, 206, 210, 225, 234, 241, 244, 246, 258]}, "(0, 0, ζ)": {"ζ = 0": [0, 0, 0, 1, 46, 50, 53, 55, 59, 75, 83, 87, 87, 90, 91, 93, 96, 103, 105, 107, 109, 110, 116, 120, 122, 132, 145, 145, 153, 167, 167, 170, 172, 173, 178, 184, 191, 193, 193, 196, 210, 220, 225, 229, 236, 238, 256, 258], "ζ = 1/4*": [9, 9, 14, 23, 39, 48, 49, 54, 65, 78, 79, 87, 87, 90, 91, 92, 94, 103, 104, 106, 111, 112, 115, 118, 124, 132, 142, 144, 158, 167, 167, 171, 172, 173, 175, 183, 193, 193, 194, 196, 212, 218, 226, 230, 236, 238, 256, 257], "ζ = 1/2": [14, 14, 27, 27, 43, 43, 46, 46, 73, 73, 84, 84, 87, 87, 91, 91, 99, 99, 105, 105, 114, 114, 115, 115, 129, 129, 143, 143, 165, 165, 167, 167, 172, 172, 178, 178, 193, 193, 196, 196, 214, 214, 229, 229, 236, 236, 257, 257]}}, "density_of_states": {"bin_width_cm-1": 20, "percent_of_modes": [1, 3, 6, 8, 11, 16, 9, 5, 10, 10, 9, 9, 2, 0], "percent_imaginary": 0.7}, "mean_frequency_cm-1": null, "zero_point_energy_meV_per_atom": null, "vibrational_entropy_J_per_K_mol_atoms": null, "isochoric_heat_capacity_J_per_K_mol_atoms": null}, "structure": {"cell": {"a": 4.196, "b": 14.193, "c": 14.485}, "sites": [["Ba", "4c", 0, 0.1139, 0.25], ["Ca", "8f", 0, 0.3706, 0.0529], ["Zn", "4c", 0, 0.8395, 0.25], ["Se", "4a", 0, 0, 0], ["Se", "4c", 0, 0.4365, 0.25], ["Se", "8f", 0, 0.265, 0.6184]], "relaxed_in": "r²SCAN+rVV10", "starting_structure": "a calculated one from the Alexandria database"}, "ground_state": {"method": "r²SCAN+rVV10", "program": "our DFT code", "energy_above_hull_meV_per_atom": 35, "magnetic_order": "none"}, "notes_on_the_results": {"notes": ["There are imaginary modes at 3 of the 6 wavevectors that were calculated. The lowest calculated mode is 28i cm⁻¹ at Γ. It has 62% of its kinetic energy on Se and 31% on Ba. Se moves furthest. So the crystal would distort at 0 K, unless zero-point motion prevents it. Heat can make such a structure stable, which harmonic phonons can't show.", "The sums over the modes don't count as values, since they need every mode to be real. With every imaginary mode, which is 0.7% of all, taken as a real one of the same size, the sums over the zone give a mean frequency of 136 cm⁻¹, a zero-point energy of 25.4 meV per atom, and at 298 K an entropy of 39.4 and a heat capacity of 23.9 J/(K·mol of atoms)."]}, "run_times": {"this_property": ["Our DFT code, r²SCAN+rVV10 single point, 71 runs: from 11 s (16 atoms, 64 k-points) to 95 s (32 atoms, 32 k-points) on 16 vCPUs, summing to 49 min.", "Our DFT code, r²SCAN DFPT permittivity and Born charges with their ground state (16 atoms, 48 k-points, further k-points of its own for the field's response): 45 s on 16 vCPUs (Intel Xeon).", "phonopy, phonon spectrum and thermal properties from given force constants (16 atoms): 5 s on 4 vCPUs (AMD EPYC).", "phonopy, phonon density of states from given force constants (16 atoms): 3 s on 4 vCPUs (AMD EPYC).", "phonopy, phonon dispersion from given force constants (16 atoms): 2 s on 4 vCPUs (AMD EPYC).", "Together these used 13 vCPU-hours."]}}